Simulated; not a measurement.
{"formula": "SrBiS2F", "space_group": "P4/nmm", "property": "one free layer's structure and bands, and the energy to peel it off the crystal", "method": {"name": "r²SCAN+rVV10, with HSE06 for the gap that is marked so", "program": "dft", "known_error": "In our tests its exfoliation energies lay within the wide scatter of measurements for three crystals and 35% under the one measurement for a fourth, the gaps of 11 monolayers were on average a fifth narrower than tunnelling spectra give on a substrate (which itself narrows them), and the ionisation energies of three dichalcogenides were within 0.15 eV of the usual values on a substrate, so that with the narrow gaps their affinities came out 0.4 to 0.6 eV too large, while wide-gap BN's ionisation energy was 1.5 eV too small. Those tests were all without HSE06."}, "notes": ["The layer's other figures leave out spin–orbit coupling.", "The layer was relaxed with about 14 Å of vacuum between its images, keeping its symmetry, and wasn't tested for distortions or unstable vibrations. Its cell is converged to about 0.3% by its stress, with any steps made between relaxations in fixed cells.", "The space group and the ground state are the bulk crystal's, as are the sizes of the errors in the later notes, though their warnings about the method hold for the layer too.", "The remaining notes are on the crystal's structure and ground state.", "The ground state's two gaps alone don't show whether spin–orbit coupling has inverted the bands.", "Without spin–orbit coupling, the gap in r²SCAN+rVV10 of a compound of Pb, Bi or Po can be far wider than the real one, as it is in PbTe and Bi₂Te₃.", "With spin–orbit coupling a gap in r²SCAN+rVV10 is usually too narrow, unless the bands are inverted, so it needn't be nearer the real one than the gap without."], "caution": "Some of these results are doubtful; see the notes after them.", "structure": {"free_layer": {"layer_group_in_its_standard_setting": "p4/nmm", "cell": {"a": 4.022, "b": 4.022, "gamma": 90.0}, "columns": ["element", "x", "y", "height_Å"], "atoms": [["Sr", 0.5, 0.5, -1.439], ["Sr", 0.0, 0.0, 1.439], ["Bi", 0.0, 0.0, -5.078], ["Bi", 0.5, 0.5, 5.078], ["S", 0.5, 0.5, -5.329], ["S", 0.0, 0.0, -2.618], ["S", 0.5, 0.5, 2.618], ["S", 0.0, 0.0, 5.329], ["F", 0.0, 0.5, 0.0], ["F", 0.5, 0.0, 0.0]], "relaxed_in": "r²SCAN+rVV10"}, "bulk_crystal": {"origin_choice": 2, "cell": {"a": 4.03, "c": 13.905}, "sites": [["Sr", "2c", 0.25, 0.25, 0.1031], ["Bi", "2c", 0.25, 0.25, 0.6315], ["S", "2c", 0.25, 0.25, 0.3892], ["S", "2c", 0.25, 0.25, 0.81], ["F", "2a", 0.75, 0.25, 0]], "relaxed_in": "r²SCAN+rVV10", "starting_structure": "a measured one from the Crystallography Open Database"}}, "values": {"exfoliation_energy_meV_per_Å2": 34.4, "exfoliation_energy_meV_per_atom": 56, "layer_band_gap_eV": 1.13, "layer_gap_is_direct": true, "layer_valence_top_at": "X", "layer_conduction_bottom_at": "X", "layer_band_gap_hse06_eV": 1.32, "layer_band_gap_with_spin_orbit_eV": 0.57, "layer_ionisation_energy_eV": 5.3, "layer_electron_affinity_eV": 4.17, "layer_magnetic_order": "none", "layer_thickness_between_outermost_nuclei_Å": 10.66, "layer_strain_when_freed_percent": -0.2, "layer_spacing_in_the_crystal_Å": 13.91, "shortest_contact_between_layers_Å": 3.37}, "ground_state": {"method": "r²SCAN+rVV10", "program": "dft", "energy_above_hull_meV_per_atom": 0, "magnetic_order": "none"}, "notes_on_the_results": {"notes": ["Where the edges lie is less sure than the gap, since other valleys may come close.", "In HSE06, by the DFT code, at the same positions and without spin–orbit coupling, the layer's gap is 1.32 eV, direct or nearly so. The crystal's gap in HSE06 is 1.22 eV.", "In the DFT code's r²SCAN+rVV10, the layer's gap is 0.57 eV with spin–orbit coupling and 1.12 eV without. The gaps alone don't show whether it has inverted the bands.", "The shortest contact between the crystal's layers is Bi–S, which may be partly a chemical bond, unlike those in the van der Waals crystals of our tests."]}, "run_times": {"this_property": ["r²SCAN+rVV10 single point, 8 runs (10 atoms): from 6 s to 28 s (both of those: 192 k-points) on 4 vCPUs, summing to 2.0 min.", "r²SCAN+rVV10 single point (10 atoms, 192 k-points): 13 s on 16 vCPUs (AMD EPYC).", "r²SCAN+rVV10 relaxation in a fixed cell, 3 runs (10 atoms, 64 k-points, cell with vacuum): from 6 s (2 steps) to 34 s (6 steps) on 16 vCPUs, summing to 55 s.", "r²SCAN+rVV10 single point with band energies, 2 runs (10 atoms, bands at 35 k-points, cell with vacuum): 7 s (36 k-points) and 8 s (32 k-points) on 16 vCPUs (AMD EPYC).", "r²SCAN+rVV10 single point with band energies, 10 runs (10 atoms, cell with vacuum): from 9 s (32 k-points, bands at 14 k-points) to 21 s (32 k-points, bands at 8 k-points) on 4 vCPUs, summing to 2.0 min.", "HSE06 single point with band energies, 2 runs (10 atoms): 57 s (98 k-points, bands at 1 k-point) and 3.2 min (50 k-points, bands at 3 k-points) on 16 vCPUs (AMD EPYC).", "r²SCAN+rVV10+SOC single point with band energies, 2 runs (10 atoms, 25 k-points, cell with vacuum): 21 s (bands at 9 k-points) and 49 s (with a search for the band edges) on 16 vCPUs (AMD EPYC).", "Together these used 2.0 vCPU-hours."]}}